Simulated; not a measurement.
{"formula": "AgRuO3", "space_group": "R-3c", "property": "relaxed structure and formation energy", "method": {"name": "r²SCAN", "program": "dft", "known_error": "On oxides and halides in our tests, it missed measured formation enthalpies by 0.07 eV per atom and volumes by 1% on average. Its competing phases and elements may have used any of our builds. Put on one zero, their energies agreed within 0.13 meV per atom in nine of ten, but about one magnetic run in fifty ended in another state."}, "notes": ["A learned potential took the relaxation's first steps, and DFT finished it. No distortion of lower symmetry was looked for, except any that an order of spins or orbitals brings, so the crystal may be unstable against one.", "The hull is built from a list of measured and predicted phases of these elements, in the same method. Most of those were relaxed by a learned potential and then loosely by DFT, which in a few left the potential's cell as it was.", "In our tests the cohesive energies of 22 transition metals missed by 0.4 eV per atom on average, and a compound carries its elements' errors in proportion.", "The formation energy is relative to fcc Ag, hcp Ru and O₂ molecules.", "The calculation leaves out spin–orbit coupling, which is strong on Ru, and can change or remove the moments, and with them the order and any gap.", "r²SCAN can choose the wrong magnetic order, or give one to a crystal that really has none."], "caution": "Some of these results are doubtful; see the notes after them.", "structure": {"cell": {"a": 5.23, "c": 32.234}, "sites": [["Ag", "12c", 0, 0, 0.0694], ["Ru", "12c", 0, 0, 0.1687], ["O", "36f", 0.006, 0.3833, 0.0331]], "relaxed_in": "r²SCAN", "before_relaxation": {"source": "a calculated one from the Open Quantum Materials Database", "space_group": "R-3c", "cell": {"a": 5.268, "c": 31.666}, "sites": [["Ag", "12c", 0, 0, 0.0678], ["Ru", "12c", 0, 0, 0.1683], ["O", "36f", 0.0067, 0.3866, 0.0338]]}}, "values": {"formation_energy_eV_per_atom": -0.802, "energy_above_hull_meV_per_atom": 0, "cohesive_energy_eV_per_atom": 4.34, "band_gap_eV": 0.6, "gap_is_direct": true, "least_direct_gap_eV": 0.6, "density_g_per_cm3": 6.71, "volume_Å3_per_atom": 12.73, "magnetic_order": "antiferromagnetic", "kind_of_order_is_decided_in_this_method": true, "net_moment_μB_per_formula_unit": 0.0, "dimensions_of_bonding": 3, "is_polar": false, "nearest_neighbours_Å": {"Ru–O": 1.94, "Ag–O": 2.31}, "neighbours": {"Ag": "6 O (3 at 2.31 and 3 at 2.62 Å) and 3 Ag at 3.15 Å [distorted AgO₆ trigonal prism]", "Ru": "6 O (3 at 1.94 and 3 at 1.97 Å) [RuO₆ octahedron, angles 79 to 97°]", "O": "2 Ru at 1.94 and 1.97 Å (101° apart) and 2 Ag at 2.31 and 2.62 Å"}, "shortest_distances_of_other_pairs_Å": {"Ru–Ru": 3.02, "Ag–Ru": 3.2}, "lowest_mixture_of_other_formulas": [{"formula": "Ag2Ru2O7", "space_group": "Fd-3m", "share_of_atoms": 0.55, "formation_energy_eV_per_atom": -0.737, "structure_is_by_analogy": true}, {"formula": "RuO2", "space_group": "P4_2/mnm", "share_of_atoms": 0.3, "formation_energy_eV_per_atom": -1.193, "structure_is_from": "the Materials Project"}, {"formula": "Ag2O", "space_group": "Pn-3m", "share_of_atoms": 0.15, "formation_energy_eV_per_atom": -0.148, "structure_is_from": "the Materials Project"}], "energy_above_that_mixture_meV_per_atom": -16}, "notes_on_the_results": {"notes": ["In a separate calculation of its elastic constants at 0 K, a strain lowered the structure's energy, so it came out mechanically unstable. These values are for it undistorted.", "Through its 6 O, Ag shares a face with 1 Ru, edges with 3 Ag, and corners with 9 Ru. Through its 6 O, Ru shares a face with 1 Ag, edges with 3 Ru, and corners with 9 Ag.", "Another structure of this formula, one from Alexandria in space group Pmmm, lies 14 meV per atom above the crystal.", "The relaxed crystal is itself among the listed phases, one from our own calculations.", "The band gap is direct, at Γ. The conduction bands are as low at a point near k = (0.3, 0.3, 0), to within 0.01 eV. Here k is in the reciprocal axes of the conventional cell.", "Without a U, the gap in r²SCAN of a compound with moments on an open d shell can be several times too narrow."]}, "run_times": {"relaxation_and_ground_state": ["The learned potential PET-MAD, first guess at the structure, which DFT may not use (20 atoms): 21 s on 4 vCPUs (AMD EPYC).", "r²SCAN single point, 2 runs (20 atoms): 5 s (121 k-points, light settings) and 11 s (49 k-points, spin-polarised) on 4 vCPUs (AMD EPYC).", "r²SCAN single point, 16 runs (spin-polarised): from 6 s (20 atoms, 121 k-points, light settings) to 22 s (20 atoms, 432 k-points) on 16 vCPUs (AMD EPYC), summing to 3.3 min.", "r²SCAN relaxation, 3 runs (20 atoms, spin-polarised): from 15 s (100 k-points, 5 steps) to 33 s (196 k-points, 11 steps) on 16 vCPUs (AMD EPYC), summing to 64 s.", "r²SCAN single point with band energies, 2 runs (20 atoms, 196 k-points, spin-polarised): 23 s (bands at 26 k-points) and 32 s (bands at 51 k-points) on 16 vCPUs (AMD EPYC).", "Together these used 87 vCPU-minutes."]}}